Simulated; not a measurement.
{"formula": "CsAsF4", "space_group": "P2_1", "property": "a calculation that gave no result", "of": {"calculation": "band gap's change with temperature"}, "method": {"name": "the non-adiabatic theory of Allen, Heine and Cardona, with r²SCAN's electrons and harmonic phonons from displaced atoms in a supercell", "program": "VASP 6.6.1, and our DFT code for the ground state and the response to a field"}, "notes": ["The remaining notes are on the crystal's structure and ground state.", "The gap of a halide in r²SCAN is typically 25 to 35% too narrow, by our tests."], "structure": {"cell": {"a": 6.611, "b": 4.809, "c": 8.495, "beta": 111.87}, "sites": [["Cs", "2a", 0.0985, 0, 0.282], ["As", "2a", 0.4565, 1.0081, 0.8086], ["F", "2a", 0.1544, -0.0049, 0.6623], ["F", "2a", 0.233, 0.4756, 0.0892], ["F", "2a", 0.4529, 0.6437, 0.7804], ["F", "2a", 0.4963, 0.586, 0.3769]], "relaxed_in": "r²SCAN", "starting_structure": "a measured one from the Crystallography Open Database"}, "ground_state": {"method": "r²SCAN", "program": "our DFT code", "energy_above_hull_meV_per_atom": 0, "magnetic_order": "none"}, "notes_on_the_results": {"notes": ["In r²SCAN it has an imaginary phonon, of 6i meV, away from Γ, so there are no harmonic vibrations to average over. So soft a mode depends on the functional and the meshes, and needn't mean that the crystal distorts. That phonon's wave vector is (0.5, 0.25, −0.25), in the reciprocal axes of the cell that is given."]}, "run_times": {"this_calculation": ["Our DFT code, r²SCAN single point (12 atoms, 36 k-points): 9 s on 4 vCPUs (AMD EPYC).", "Our DFT code, r²SCAN DFPT permittivity and Born charges with their ground state (12 atoms, 36 k-points, further k-points of its own for the field's response): 14 s on 16 vCPUs (AMD EPYC).", "The learned potential PET-OMAD, relaxation, and quasi-harmonic phonons in supercells (12-atom unit cell): 3.0 min on 4 vCPUs (AMD EPYC).", "The learned potential PET-MAD, relaxation, and quasi-harmonic phonons in supercells (12-atom unit cell): 3.2 min on 4 vCPUs (AMD EPYC)."]}}